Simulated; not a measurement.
{"formula": "Ti4Nb2Ge3C3", "space_group": "C2/c", "property": "electric field gradients and quadrupole couplings", "method": {"name": "r²SCAN", "program": "dft", "known_error": "In our tests on 74 crystals, 83 quadrupole couplings of various elements lay typically 10% from the measured ones, and within 25% four times in five, though small ones can be far off."}, "notes": ["The gradients are for atoms at rest. Vzz is the tensor's principal value of largest size. A coupling is the size of eQVzz/h, for the isotope's tabulated quadrupole moment Q (Stone, IAEA, INDC(NDS)-0833, 2021). A site's number counts its element's sites in the structure's order."], "caution": "Some of these results are doubtful; see the notes after them.", "values": {"sites": {"Ti1": {"Vzz_1e21_V_per_m2": 0.65, "asymmetry": 0.67, "isotope": "49Ti", "quadrupole_coupling_size_MHz": 3.89, "highest_NQR_line_MHz": 0.793}, "Ti2": {"Vzz_1e21_V_per_m2": 0.65, "asymmetry": 0.52, "isotope": "49Ti", "quadrupole_coupling_size_MHz": 3.9, "highest_NQR_line_MHz": 0.812}, "Nb": {"Vzz_1e21_V_per_m2": 2.16, "asymmetry": 0.42, "Vzz_axis": "at 62° to its shortest bond (to C)", "isotope": "93Nb", "quadrupole_coupling_size_MHz": 16.7, "highest_NQR_line_MHz": 2.74}, "Ge1": {"Vzz_1e21_V_per_m2": -19.4, "asymmetry": 0.11, "isotope": "73Ge", "quadrupole_coupling_size_MHz": 92.0, "highest_NQR_line_MHz": 15.3}, "Ge2": {"Vzz_1e21_V_per_m2": -19.5, "asymmetry": 0.11, "isotope": "73Ge", "quadrupole_coupling_size_MHz": 92.3, "highest_NQR_line_MHz": 15.4}, "C1": {"Vzz_1e21_V_per_m2": 0.21, "asymmetry": 0.97}, "C2": {"Vzz_1e21_V_per_m2": 0.15, "asymmetry": 0.29}}}, "structure": {"cell": {"a": 9.337, "b": 5.395, "c": 13.317, "beta": 103.48}, "sites": [["Ti", "8f", 0.1132, 0.082, 0.0899], ["Ti", "8f", 0.2194, 0.084, 0.4101], ["Nb", "8f", 0.053, 0.4159, 0.9068], ["Ge", "4e", 0, 0.9325, 0.25], ["Ge", "8f", 0.1747, 0.4085, 0.2499], ["C", "4c", 0.25, 0.25, 0], ["C", "8f", 0.0845, 0.2466, 0.5]], "relaxed_in": "r²SCAN", "starting_structure": "a calculated one from the Open Quantum Materials Database"}, "ground_state": {"method": "r²SCAN", "program": "dft", "energy_above_hull_meV_per_atom": 18, "magnetic_order": "none"}, "notes_on_the_results": {"notes": ["By Löwdin's projections, Nb's d orbitals hold 4.18 electrons, and dxy + dx²−y² − (dxz + dyz)/2 − dz² is 0.00, with z along the axis of Vzz. These counts move charge from anions to cations, so they compare only between sites with like neighbours, and to about 0.03 electron. A positive imbalance makes Vzz more positive, but uneven p orbitals, which aren't counted, often outweigh it.", "At Ti1, Ti2, Ge1, Ge2, C1 and C2, a coarser mesh of k-points may change the gradient by up to a quarter, or by 0.04 × 10²¹ V/m² where it is small.", "Where the asymmetry is near 1, Vzz's sign and axis say little."]}, "run_times": {"this_property": ["r²SCAN single point with electric field gradients, 2 runs (24 atoms): 27 s (300 k-points) and 40 s (576 k-points) on 16 vCPUs.", "r²SCAN single point (24 atoms, 300 k-points): 35 s on 16 vCPUs (AMD EPYC).", "Together these used 27 vCPU-minutes."]}}